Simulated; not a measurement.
{"formula": "UO2Cl2", "space_group": "Pnma", "property": "point defect", "of": {"defect": "Cl vacancy"}, "method": {"name": "DD-RSH-CAM supercell at one k-point, with the atoms held where r²SCAN left them after a search in PBEsol, and corrected for its size", "program": "VASP 6.6.1, with our DFT code for the band gap and the permittivities, and pydefect 0.10.1 for the correction", "known_error": "Seven anion vacancies' levels were 0.2 eV from measured ones on average."}, "notes": ["Charges from +1 to −1 were calculated, in a supercell of 60 atoms whose images lie 10.3 Å apart. There, at one mean-value k-point, away from Γ, VASP relaxed five defect structures with PBEsol, and then, with r²SCAN, the best at each charge that the defect held. A relaxation stops, often at its first step in the second functional, once it is predicted to gain under 4 meV more in the first or 8 meV in the second, and that gain is counted. One that runs out of steps may have up to 50 meV left. The size correction (after Kumagai and Oba) uses a static permittivity of 5.3 to 14.3 by axis.", "Only the nearest neighbours are listed, so longer bonds may be left out.", "The remaining notes are on the crystal's structure and ground state.", "Where empty 5f levels set the gap, that in r²SCAN can be far narrower than a hybrid functional's, and we haven't tested it against measurement.", "With spin–orbit coupling a gap in r²SCAN is usually too narrow, so it needn't be nearer the real one than the gap without."], "caution": "Some of these results are doubtful; see the notes after them.", "structure": {"cell": {"a": 5.792, "b": 8.471, "c": 8.79}, "sites": [["U", "4c", 0.0665, 0.25, 0.0699], ["O", "4c", 0.2999, 0.25, 0.9449], ["O", "4c", 0.3334, 0.25, 0.2908], ["Cl", "8d", 0.1824, 0.558, 0.1256]], "relaxed_in": "r²SCAN", "starting_structure": "a measured one from the Crystallography Open Database"}, "values": {"host_band_gap_eV": 5.38, "stable_charges": [1, 0], "further_charges_may_be_stable": true, "transition_levels": [{"charges": "+1/0", "above_valence_band_eV": 2.58, "below_conduction_band_eV": 2.8}]}, "ground_state": {"method": "r²SCAN", "program": "our DFT code", "energy_above_hull_meV_per_atom": 0, "magnetic_order": "none"}, "notes_on_the_results": {"notes": ["VASP then ran DD-RSH-CAM on two of the defect's structures and on the perfect cell, with the atoms held. Those are the states that were stable in r²SCAN or might become so, and the hybrid hasn't tested any other charge. The valence-band top is the perfect cell's highest level, moved by r²SCAN's step from its k-point to the true top, and the gap of 5.4 eV is DD-RSH-CAM's by our DFT code. These values leave out spin–orbit coupling, which narrows the ground state's gap by 0.34 eV. DD-RSH-CAM's share of exact exchange falls from 100% at short range to 25% at long range, which is the inverse of the crystal's electronic permittivity, and is half way between at 0.4 Å. Where a band edge is made of f levels, DD-RSH-CAM's gap can be far too wide. In our tests of CeO₂ and ThO₂, whose f shells are empty, it is 5.0 and 7.3 eV, where HSE06 gives 3.6 and 6.1.", "As the Fermi level rises through the gap, the defect's charge goes from +1 to 0. (+1/0) lies 2.58 eV above the valence-band top and 2.80 eV below the conduction-band bottom. No negative state was found to be stable in the gap (but no starting structure put a second electron into the first one's distortion).", "Counting from the valence-band top, the study from r²SCAN's energies, in HSE06's gap of 3.4 eV, has (+1/0) at 2.46 eV. That puts (+1/0) 0.97 eV below HSE06's conduction-band bottom. That study's energy at a charge of 0 isn't plain r²SCAN's, whose self-interaction tends to spread a carrier. The trapped electron's energy is taken from its orbital, as calculated in the same structure without that carrier.", "At a charge of +1, one Cl atom nearby moves 1.0 Å, to lie between two empty sites, and then has 2 U at 2.68 Å and 3 O at 3.08 to 3.19 Å. At a charge of 0, with one unpaired electron and 90% of the atoms' spin on one U, its 2 nearest U (at first 2.74 to 2.77 Å away) move about 0.25 Å outwards, its 4 nearest O (at first 3.11 to 3.29 Å away) move by up to 0.3 Å outwards, and its 2 nearest Cl (at first 3.21 to 3.25 Å away) move by 0.1 to 0.7 Å inwards.", "At a charge of 0, DD-RSH-CAM leaves a force of 2.6 eV/Å, net of any in the perfect cell, on an atom, so that state might gain up to some tenths of an eV by relaxing. With self-interaction taken out, the study in r²SCAN traps an electron 0.97 eV from the conduction-band bottom, at a charge of 0. Methods can differ by half an eV or more on such a carrier, even on one structure.", "Much of the conduction-band bottom lies on U, whose 5f levels r²SCAN misplaces, so the defect's levels are less sure than usual."]}, "run_times": {"this_property": ["Our DFT code, r²SCAN DFPT permittivity and Born charges with their ground state (20 atoms, 54 k-points, 96-point k-mesh for the field's response in a reduced basis): 7.9 min on 16 vCPUs (AMD EPYC).", "Our DFT code, RPA@r²SCAN dielectric matrix at one q-point with its ground state (20 atoms, 2 k-points, 1,799 empty bands, 150 eV screening cutoff): 87 s on 16 vCPUs (Intel Xeon).", "Our DFT code, DD-RSH-CAM single point (20 atoms, 36 k-points): 3.5 min on 16 vCPUs (Intel Xeon).", "Our DFT code, DD-RSH-CAM's screened stand-in single point with band energies (20 atoms, 36 k-points, bands at 3 k-points): 4.8 min on 16 vCPUs (Intel Xeon).", "Our DFT code, r²SCAN single point (20 atoms, 24 k-points): 41 s on 4 vCPUs (AMD EPYC).", "Our DFT code, HSE06 single point with band energies (20 atoms, 36 k-points, bands at 3 k-points): 5.5 min on 16 vCPUs (Intel Xeon).", "Our DFT code, r²SCAN single point with band energies (20 atoms, 54 k-points, bands at 4 k-points): 10 s on 4 vCPUs (AMD EPYC).", "Our DFT code, r²SCAN DFPT Γ-point phonons, permittivity and Born charges with their ground state (20 atoms, 54 k-points, 96-point k-mesh for the field's response in a reduced basis): 18 min on 16 vCPUs (Intel Xeon).", "pydefect, finite-size charge corrections, 9 runs: 2 to 4 s each on 4 vCPUs, summing to 25 s.", "Its runs, timed or not, include those on the perfect crystal, and the semilocal search for the defect's structures."]}}